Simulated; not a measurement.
{"formula": "K2Np3O8(SeO3)2", "space_group": "P-1", "property": "relaxed structure and formation energy", "method": {"name": "r²SCAN", "program": "dft", "known_error": "On compounds of Pa to Cm in our tests, with or without rVV10, it missed over 50 measured formation enthalpies by 0.07 to 0.08 eV per atom and 147 volumes by 2.2% on average."}, "notes": ["DFT took every step of the relaxation. No distortion of lower symmetry was looked for, except any that an order of spins or orbitals brings, so the crystal may be unstable against one.", "The values with spin–orbit coupling rest on a further run, with no atom moved and the spins started along c. All the others leave it out. With Pa to Cm we haven't tested the coupling's effect on the formation energy against measurement, and it can differ much between functionals and between programs.", "The hull is built from a list of measured and predicted phases of these elements, in the same method. Most of those were relaxed by a learned potential and then loosely by DFT, which in a few left the potential's cell as it was.", "In our tests the cohesive energies of Th to Cm missed by up to 1 eV per atom.", "A label such as Np1 counts that element's sites, in the structure's order.", "The formation energy is relative to bcc K, α-Np, trigonal Se and O₂ molecules.", "Our list of phases has no other structure of this formula, so none was compared.", "A partly filled 5f shell has several states in r²SCAN, and a calculation can end in one that is up to 0.1 eV per atom above the lowest, with another gap and another ranking of the magnetic orders.", "The moments on neptunium are the spins alone, without the orbital moment, which opposes the spin and is usually as large or larger. The real moments on neptunium, and their order, may be quite different, or they may vanish.", "Neptunium has no stable isotope, so this crystal is radioactive.", "Its gap is called direct or indirect in the zone of the magnetic cell, which is twice as large as the crystal's primitive cell and folds its bands. r²SCAN puts the filled 5f levels of neptunium too high and the empty ones too low, so the real gap may be much wider than r²SCAN's, as it was by 1.5 to 2 eV in our tests of three dioxides.", "With spin–orbit coupling a gap in r²SCAN is usually too narrow, so it needn't be nearer the real one than the gap without.", "r²SCAN can choose the wrong magnetic order, or give one to a crystal that really has none."], "caution": "Some of these results are doubtful; see the notes after them.", "structure": {"cell": {"a": 7.002, "b": 6.889, "c": 8.149, "alpha": 105.5, "beta": 102.2, "gamma": 101.06}, "sites": [["K", "2i", 0.2893, 0.6208, 0.1558], ["Np", "1a", 0, 0, 0], ["Np", "2i", 0.4095, 0.8211, 0.7701], ["Se", "2i", 0.1584, 0.3146, 0.4448], ["O", "2i", 0.045, 0.7333, 0.733], ["O", "2i", 0.0501, 0.2189, 0.9229], ["O", "2i", 0.2623, 0.5715, 0.4815], ["O", "2i", 0.3134, 0.9727, 0.0148], ["O", "2i", 0.2903, 0.1936, 0.3165], ["O", "2i", 0.3891, 0.0299, 0.6839], ["O", "2i", 0.4247, 0.6048, 0.8497]], "relaxed_in": "r²SCAN", "before_relaxation": {"source": "a guess, made by putting other elements into another crystal's structure, and relaxing or resizing it with learned potentials", "space_group": "P-1", "cell": {"a": 6.987, "b": 7.087, "c": 8.156, "alpha": 107.3, "beta": 102.79, "gamma": 98.52}, "sites": [["K", "2i", 0.3018, 0.6225, 0.1674], ["Np", "1a", 0, 0, 0], ["Np", "2i", 0.4008, 0.8235, 0.7665], ["Se", "2i", 0.1704, 0.3259, 0.4618], ["O", "2i", 0.029, 0.7793, 0.73], ["O", "2i", 0.034, 0.2208, 0.9323], ["O", "2i", 0.2103, 0.576, 0.4833], ["O", "2i", 0.3154, 0.9891, 0.0217], ["O", "2i", 0.3502, 0.2533, 0.3632], ["O", "2i", 0.3866, 0.0278, 0.6807], ["O", "2i", 0.4104, 0.6127, 0.8474]]}}, "values": {"formation_energy_eV_per_atom": -2.348, "energy_above_hull_meV_per_atom": 0, "cohesive_energy_eV_per_atom": 5.19, "band_gap_eV": 1.08, "gap_is_direct": false, "least_direct_gap_eV": 1.09, "density_g_per_cm3": 5.45, "volume_Å3_per_atom": 17.01, "magnetic_order": "antiferromagnetic", "kind_of_order_is_decided_in_this_method": true, "net_moment_μB_per_formula_unit": 0.0, "formation_energy_with_spin_orbit_eV_per_atom": -2.365, "band_gap_with_spin_orbit_eV": 0.74, "dimensions_of_bonding": 3, "is_polar": false, "nearest_neighbours_Å": {"Se–O": 1.7, "Np–O": 1.78, "K–O": 2.75}, "neighbours": {"K": "7 O at 2.75 to 2.94 Å [2 more O at 3.48 to 3.53 Å]", "Np1": "8 O (2 at 1.79, 2 at 2.22 and 4 at 2.57 to 2.73 Å, the nearest two 180° apart) [distorted NpO₈ hexagonal bipyramid]", "Np2": "7 O (2 at 1.78 to 1.79 and 5 at 2.24 to 2.44 Å, the nearest two 178° apart) [distorted NpO₇ pentagonal bipyramid]", "Se": "3 O (2 at 1.70 and 1 at 1.71 Å) [SeO₃ trigonal pyramid]", "O1": "1 Se at 1.71 Å and 2 Np at 2.44 and 2.57 Å", "O2 and O7": "1 Np at 1.79 Å and 2 K at 2.76 to 2.85 Å", "O3": "1 Se at 1.70 Å, 1 Np at 2.38 Å and 1 K at 2.80 Å", "O4": "3 Np (1 at 2.22, 1 at 2.24 and 1 at 2.29 Å) and 1 K at 2.94 Å", "O5": "1 Se at 1.70 Å and 2 Np at 2.37 and 2.73 Å", "O6": "1 Np at 1.78 Å and 1 K at 2.75 Å"}, "shortest_distances_of_other_pairs_Å": {"Np–Np": 3.69, "K–Np": 3.84}, "lowest_mixture_of_other_formulas": [{"formula": "NpO2(SeO3)", "space_group": "P2_1/m", "share_of_atoms": 0.389, "formation_energy_eV_per_atom": -2.054, "structure_is_from": "the Materials Project"}, {"formula": "K2Np2O7", "space_group": "Imma", "share_of_atoms": 0.349, "formation_energy_eV_per_atom": -2.895, "structure_is_from": "Alexandria"}, {"formula": "Np3O4(SeO3)3", "space_group": "Pbca", "share_of_atoms": 0.151, "formation_energy_eV_per_atom": -2.203, "structure_is_from": "the Materials Project"}, {"formula": "K2SeO4", "space_group": "Pnma", "share_of_atoms": 0.111, "formation_energy_eV_per_atom": -1.55, "structure_is_from": "the Materials Project"}], "energy_above_that_mixture_meV_per_atom": -35}, "notes_on_the_results": {"notes": ["The crystal's relaxation moved far from the starting structure.", "Through its 8 O, Np1 shares edges with 4 Np and 2 Se. Through its 7 O, Np2 shares edges with 3 Np, and corners with 3 Se. Through its 3 O, Se shares an edge with 1 Np, and corners with 3 Np. That count leaves out K.", "Its band edges weren't searched for again with spin–orbit coupling, so its gap with that may be too wide."]}, "run_times": {"relaxation_and_ground_state": ["The learned potential PET-OMat, first guess at the structure, which DFT may not use (21 atoms): 14 s on 4 vCPUs (AMD EPYC).", "r²SCAN single point, 86 runs: from 35 s (21 atoms, 64 k-points, light settings) to 8.1 min (42 atoms, 32 k-points, spin-polarised, light settings) on 16 vCPUs, summing to 4.9 h.", "r²SCAN relaxation, 3 runs (21 atoms, spin-polarised): from 4.3 min (36 k-points, 9 steps) to 28 min (64 k-points, 28 steps) on 16 vCPUs (Intel Xeon), summing to 38 min.", "r²SCAN single point with band energies, 3 runs (42 atoms, spin-polarised): from 78 s (8 k-points, bands at 10 k-points) to 7.6 min (60 k-points, bands at 59 k-points) on 16 vCPUs (Intel Xeon), summing to 13 min.", "r²SCAN+SOC single point with band energies (42 atoms, 8 k-points, bands at 10 k-points): 22 min on 16 vCPUs (Intel Xeon).", "Together these used 99 vCPU-hours."]}}